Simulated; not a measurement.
{"formula": "Sc2MgMn", "space_group": "P4/mmm", "property": "electric field gradients and quadrupole couplings", "method": {"name": "r²SCAN", "program": "dft", "known_error": "In our tests on 74 crystals, none a known magnet or with a U, 83 quadrupole couplings lay typically 10% from the measured ones, but small ones can be far off, and in four salts with nearly degenerate d orbitals Fe's Mössbauer splittings were mostly 1.6 to 3 times too large."}, "notes": ["The gradients are for atoms at rest. Vzz is the tensor's principal value of largest size. A coupling is the size of eQVzz/h, for the isotope's tabulated quadrupole moment Q (Stone, IAEA, INDC(NDS)-0833, 2021).", "The gradients are those of the magnetic state, whose order, uneven filling of the orbitals or slight distortion can give a site a gradient or an asymmetry that the structure's symmetry forbids. Where it makes a site's atoms differ, the largest is given. An NQR line leaves out the hyperfine field of that order, which would split it.", "The remaining notes are on the crystal's structure and ground state.", "r²SCAN can give a metal moments that are too large, or that the real one lacks, and can choose the wrong order."], "caution": "Some of these results are doubtful; see the notes after them.", "values": {"sites": {"Sc": {"Vzz_1e21_V_per_m2": 0.42, "asymmetry": 0.0, "Vzz_axis": "along c (towards a neighbouring Sc)", "isotope": "45Sc", "quadrupole_coupling_size_MHz": 2.25, "highest_NQR_line_MHz": 0.482}, "Mg": {"Vzz_1e21_V_per_m2": 0.01}, "Mn": {"Vzz_1e21_V_per_m2": 0.7, "asymmetry": 0.0, "isotope": "55Mn", "quadrupole_coupling_size_MHz": 5.57, "highest_NQR_line_MHz": 1.67}}}, "structure": {"cell": {"a": 3.429, "c": 7.288}, "sites": [["Sc", "2g", 0, 0, 0.2766], ["Mg", "1c", 0.5, 0.5, 0], ["Mn", "1d", 0.5, 0.5, 0.5]], "relaxed_in": "r²SCAN", "starting_structure": "a calculated one from the Alexandria database"}, "ground_state": {"method": "r²SCAN", "program": "dft", "energy_above_hull_meV_per_atom": 3, "magnetic_order": "ferromagnetic"}, "notes_on_the_results": {"notes": ["At Mg and Mn, a coarser mesh of k-points may change the gradient by up to a quarter, or by 0.04 × 10²¹ V/m² where it is small.", "At Mg the asymmetry comes out as 0.00, and 25Mg's coupling and highest NQR line as 0.029 and 0.009 MHz. Only Vzz is given as a value, and it shows only that the gradient is near zero, since in a metal so small a one may be mostly the k-mesh's noise."]}, "run_times": {"this_property": ["r²SCAN single point with electric field gradients, 2 runs (4 atoms, spin-polarised): 33 s (4,536 k-points) and 60 s (11,638 k-points) on 16 vCPUs (AMD EPYC)."]}}